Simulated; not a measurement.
{"formula": "AgCuGeSe3", "space_group": "Cc", "property": "elastic stiffness", "method": {"name": "r²SCAN, from the stresses under strains of about 1% with the atoms relaxed, at 0 K", "program": "dft", "known_error": "In our tests of r²SCAN on semiconductors and insulators without moments, the bulk modulus was typically 6% from the measured one (167 crystals), and the shear modulus 4%, mostly too high (57)."}, "notes": ["The constants are the independent ones, in Voigt's notation, with x along a and y in the plane of a and b.", "The first three moduli are a polycrystal's, as Hill's means of Reuss's and Voigt's bounds, and they give the sound speeds and the Debye temperature. The hydrostatic bulk modulus is a single crystal's, in the limit of zero pressure. The minimum conductivity is Cahill's estimate of what vibrations alone would carry in the same solid fully disordered, at high temperature, and isn't the crystal's.", "An elastically stable crystal can still have unstable vibrations.", "The remaining notes are on the crystal's structure and ground state.", "r²SCAN puts Cu's and Ag's filled d levels too high, so such a compound's gap is typically 0.6 to 1.1 eV too narrow, and can close."], "structure": {"cell": {"a": 7.029, "b": 12.172, "c": 7.079, "beta": 111.36}, "sites": [["Ag", "4a", 0, 0.2505, 0], ["Cu", "4a", -0.0023, 0.0849, 0.4864], ["Ge", "4a", 0.0222, 0.417, 0.5151], ["Se", "4a", 0.3703, 0.0724, 0.6349], ["Se", "4a", 0.3823, 0.4305, 0.6252], ["Se", "4a", 0.4028, 0.2474, 0.103]], "relaxed_in": "r²SCAN", "starting_structure": "a calculated one from the Materials Project"}, "values": {"bulk_modulus_GPa": 58.9, "shear_modulus_GPa": 20.7, "young_modulus_GPa": 55.5, "poisson_ratio": 0.34, "elastically_stable": true, "elastic_constants_GPa": {"C11": 92.8, "C12": 44.8, "C13": 38.1, "C22": 101, "C23": 40.4, "C33": 91.5, "C44": 16.3, "C55": 19.4, "C66": 21.8, "C15": 6.7, "C25": -10.3, "C35": -0.7, "C46": -6.5}, "density_g_per_cm3": 5.66, "hydrostatic_bulk_modulus_GPa": 58.8, "bulk_modulus_bounds_GPa": [58.8, 59.1], "shear_modulus_bounds_GPa": [19.0, 22.3], "universal_anisotropy_index": 0.85, "bulk_over_shear_modulus": 2.85, "young_moduli_along_x_y_z_GPa": [61.6, 64.3, 69.7], "linear_compressibilities_along_x_y_z_per_TPa": [5.72, 4.91, 6.38], "longitudinal_sound_speed_km_per_s": 3.91, "transverse_sound_speed_km_per_s": 1.91, "mean_sound_speed_km_per_s": 2.15, "debye_temperature_K": 223, "minimum_lattice_thermal_conductivity_W_per_m_K": 0.52}, "ground_state": {"method": "r²SCAN", "program": "dft", "energy_above_hull_meV_per_atom": 20, "magnetic_order": "none"}, "run_times": {"this_property": ["r²SCAN relaxation in a fixed cell for the elastic constants, 9 runs (12 atoms, 9×9×9 k-mesh): from 3.6 min (3 steps) to 13 min (7 steps) on 16 vCPUs (AMD EPYC), summing to 76 min.", "r²SCAN single point for the elastic constants (12 atoms, 9×9×9 k-mesh): 58 s on 16 vCPUs (AMD EPYC).", "Together these used 21 vCPU-hours."]}}